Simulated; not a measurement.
{"formula": "BaNpSe3", "space_group": "Pnma", "property": "relaxed structure and formation energy", "method": {"name": "r²SCAN+rVV10", "program": "dft", "known_error": "On compounds of Pa to Cm in our tests, with or without rVV10, it missed over 50 measured formation enthalpies by 0.07 to 0.08 eV per atom and 147 volumes by 2.2% on average."}, "notes": ["A learned potential took the relaxation's first steps, and DFT finished it. No distortion of lower symmetry was looked for, except any that an order of spins or orbitals brings, so the crystal may be unstable against one.", "The hull is built from a list of measured and predicted phases of these elements, in the same method. Most of those were relaxed by a learned potential and then loosely by DFT, which in a few left the potential's cell as it was.", "In our tests the cohesive energies of Th to Cm missed by up to 1 eV per atom.", "A label such as Se1 counts that element's sites, in the structure's order.", "The formation energy is relative to bcc Ba, α-Np and trigonal Se.", "Our list of phases has no other structure of this formula, so none was compared.", "A partly filled 5f shell has several states in r²SCAN, and a calculation can end in one that is up to 0.1 eV per atom above the lowest, with another gap and another ranking of the magnetic orders.", "The moments on neptunium are the spins alone, without the orbital moment, which opposes the spin and is usually as large or larger. The real moments on neptunium, and their order, may be quite different, or they may vanish.", "Neptunium has no stable isotope, so this crystal is radioactive.", "r²SCAN+rVV10 can choose the wrong magnetic order, or give one to a crystal that really has none."], "values": {"formation_energy_eV_per_atom": -1.966, "energy_above_hull_meV_per_atom": 0, "cohesive_energy_eV_per_atom": 5.02, "band_gap_eV": 1.02, "gap_is_direct": true, "least_direct_gap_eV": 1.02, "density_g_per_cm3": 6.84, "volume_Å3_per_atom": 29.67, "magnetic_order": "antiferromagnetic", "kind_of_order_is_decided_in_this_method": true, "net_moment_μB_per_formula_unit": 0.0, "dimensions_of_bonding": 3, "is_polar": false, "nearest_neighbours_Å": {"Np–Se": 2.72, "Ba–Se": 3.34}, "neighbours": {"Ba": "9 Se at 3.34 to 3.76 Å", "Np": "6 Se at 2.72 to 2.88 Å [NpSe₆ octahedron, angles 81 to 100°]", "Se1": "1 Np at 2.72 Å and 4 Ba (2 at 3.34 and 2 at 3.36 Å)", "Se2": "2 Np at 2.83 Å (100° apart) and 3 Ba (2 at 3.44 and 1 at 3.58 Å)", "Se3": "3 Np (1 at 2.85 and 2 at 2.88 Å) and 2 Ba at 3.39 and 3.76 Å"}, "lowest_mixture_of_other_formulas": [{"formula": "BaNp2Se5", "space_group": "P2_1/c", "share_of_atoms": 0.8, "formation_energy_eV_per_atom": -1.844, "structure_is_by_analogy": true}, {"formula": "BaSe", "space_group": "Fm-3m", "share_of_atoms": 0.2, "formation_energy_eV_per_atom": -2.395, "structure_is_from": "the Materials Project"}], "energy_above_that_mixture_meV_per_atom": -12}, "structure": {"cell": {"a": 8.99, "b": 4.321, "c": 15.275}, "sites": [["Ba", "4c", 0.0762, 0.25, 0.1777], ["Np", "4c", 0.3299, 0.25, 0.9427], ["Se", "4c", 0.1993, 0.25, 0.782], ["Se", "4c", 0.3377, 0.25, 0.5098], ["Se", "4c", 0.477, 0.25, 0.1079]], "relaxed_in": "r²SCAN+rVV10", "before_relaxation": {"source": "a calculated one from the Alexandria database", "space_group": "Pnma", "cell": {"a": 9.205, "b": 4.308, "c": 15.339}, "sites": [["Ba", "4c", 0.0685, 0.25, 0.1784], ["Np", "4c", 0.3314, 0.25, 0.9445], ["Se", "4c", 0.206, 0.25, 0.7825], ["Se", "4c", 0.335, 0.25, 0.5107], ["Se", "4c", 0.4812, 0.25, 0.1052]]}}, "notes_on_the_results": {"notes": ["Through its 9 Se, Ba shares faces with 4 Ba and 1 Np, edges with 2 Ba and 4 Np, and corners with 4 Ba and 5 Np. Through its 6 Se, Np shares a face with 1 Ba, edges with 4 Ba and 4 Np, and corners with 5 Ba.", "The relaxed crystal is itself among the listed phases, one from Alexandria.", "Its gap is called direct or indirect in the zone of the magnetic cell, which is twice as large as the crystal's primitive cell and folds its bands. r²SCAN puts the filled 5f levels of neptunium too high and the empty ones too low, so the real gap may be much wider than r²SCAN's.", "Its bands and formation energy have no values with spin–orbit coupling, since the further runs for that didn't find the crystal's gap again, even without the coupling. In r²SCAN+rVV10 their gaps are 0.21 eV with it and 0.22 eV without it, on their own k-mesh."]}, "run_times": {"relaxation_and_ground_state": ["The learned potential PET-OMat, first guess at the structure, which DFT may not use (20 atoms): 13 s on 4 vCPUs (AMD EPYC).", "r²SCAN+rVV10 single point (20 atoms, 16 k-points, spin-polarised): 98 s on 4 vCPUs (AMD EPYC).", "r²SCAN+rVV10 single point, 15 runs (spin-polarised): from 20 s (20 atoms, 24 k-points, light settings) to 11 min (40 atoms, 16 k-points, light settings) on 16 vCPUs, summing to 53 min.", "r²SCAN+rVV10 single point, 2 runs (40 atoms, 40 k-points, spin-polarised): 12 to 14 min each on 32 vCPUs.", "r²SCAN+rVV10 relaxation, 4 runs (spin-polarised): from 6.5 min (40 atoms, 20 k-points, 4 steps) to 21 min (40 atoms, 8 k-points, 6 steps) on 16 vCPUs, summing to 49 min.", "r²SCAN+rVV10 single point with band energies, 4 runs (40 atoms, spin-polarised): from 6.5 min (6 k-points, bands at 13 k-points) to 21 min (40 k-points, bands at 36 k-points) on 16 vCPUs, summing to 57 min.", "r²SCAN+rVV10 single point with band energies, 2 runs (40 atoms, 40 k-points, spin-polarised): 17 min (bands at 17 k-points) and 19 min (bands at 36 k-points) on 32 vCPUs (AMD EPYC).", "r²SCAN+rVV10+SOC single point with band energies (40 atoms, 6 k-points, bands at 13 k-points): 46 min on 32 vCPUs (Intel Xeon).", "Together these used 99 vCPU-hours."]}}